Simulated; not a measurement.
{"formula": "GdCo5", "space_group": "P6/mmm", "property": "plasma frequency and Fermi velocity", "method": {"name": "r²SCAN", "program": "The DFT code and BoltzTraP2 26.3.1", "known_error": "In our tests on 28 metals, its plasma frequencies missed the measured ones by 13% in the median and were mostly too high, most of all in the magnets Fe and FeSn, at 1.7 and 2.6 times the measured."}, "notes": ["BoltzTraP2 interpolated the bands from 1041 irreducible k-points. The sums over the Fermi surface are at 300 K, without spin–orbit coupling. The plasma frequency is Drude's, unscreened. All electrons are taken to have one mean free path λ, which isn't calculated. Correlations that make electrons heavier are left out.", "These are the figures of the magnetic order that is given, and can change much with that order.", "The remaining notes are on the crystal's structure and ground state.", "r²SCAN can give a metal moments that are too large, or that the real one lacks, and can choose the wrong order."], "caution": "The crystal's structure or ground state is in some doubt; see the notes after the results.", "values": {"plasma_frequency_eV": 4.14, "rms_fermi_velocity_1e5_m_per_s": 3.23, "resistivity_times_mean_free_path_1e-16_ohm_m2": 12.0, "lowest_plasma_frequency_eV": 4.01, "highest_plasma_frequency_eV": 4.39, "resistivity_times_mean_free_path_along_best_axis_1e-16_ohm_m2": 12.0, "resistivity_times_mean_free_path_along_worst_axis_1e-16_ohm_m2": 12.1, "spin_polarisation_of_current_percent": 37}, "structure": {"cell": {"a": 5, "c": 3.874}, "sites": [["Gd", "1a", 0, 0, 0], ["Co", "2c", "1/3", "2/3", 0], ["Co", "3g", 0.5, 0, 0.5]], "relaxed_in": "r²SCAN", "starting_structure": "a measured one from the Crystallography Open Database"}, "ground_state": {"method": "r²SCAN", "program": "dft", "energy_above_hull_meV_per_atom": 0, "magnetic_order": "ferrimagnetic"}, "notes_on_the_results": {"notes": ["The plasma frequency is 4.01 eV in the ab plane and 4.39 along c, with a root mean square of 4.14.", "The resistivity times λ is 12.1 × 10⁻¹⁶ Ω m² in the ab plane and 12.0 along c, with a harmonic mean of 12.0.", "The mean plasma frequency is 3.42 eV for the majority spin and 2.33 eV for the minority spin, which add in squares. In these sums the two spins have 0.12 and 0.76 states per eV and atom, with root-mean-square velocities of 7.31 and 1.96 × 10⁵ m/s. With one relaxation time, the current's spin polarisation is 37%, in favour of the majority spin.", "The remaining notes are on the crystal's structure and ground state.", "Learned potentials relaxed some other structures of this formula and put them higher, and DFT didn't calculate them, so one may still be lower.", "In its magnetic order, a distortion strains the crystal by up to 1.6% and shifts atoms by up to 0.06 Å, which is averaged out in the structure that is given.", "The search for the ground state has two passes, and its times and messages cover both. That descent is used where it ends clearly lower. The competing phases had no such descent, so a magnetic one may have a lower state too, which would raise the crystal against it.", "The filling of the orbitals can lower the symmetry, and so split sites and k-points that would be equivalent. The space group, polarity and names of k-points here are those of the structure with any slight distortion averaged out. To within 0.01 Å, the relaxed atoms themselves have the space group Cmmm."]}, "run_times": {"this_property": ["r²SCAN single point with band energies, 6 runs (6 atoms, 1,100 k-points, spin-polarised): from 67 s (bands at 150 k-points) to 2.1 min (bands at 392 k-points) on 4 vCPUs (Intel Xeon), summing to 8.8 min.", "BoltzTraP2, band interpolation and Boltzmann transport, 3 runs (6 atoms, 14 bands): from 20 s (150 irreducible k-points) to 29 s (1,041 irreducible k-points) on 4 vCPUs (AMD EPYC), summing to 72 s.", "Together these used 40 vCPU-minutes."]}}